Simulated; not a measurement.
{"formula": "Hg3Te2IBr", "space_group": "C2/m", "property": "refractive index and optical absorption", "method": {"name": "r²SCAN+rVV10 by independent particles, moved to HSE06's gap, without excitons, local fields, phonons or spin–orbit coupling", "program": "dft", "known_error": "In our tests on 54 crystals with direct gaps over 1.2 eV, it missed the refractive index measured below the gap by 3% on average, while Abbe numbers were about a quarter too high, and absorption near the edge was often only half the measured."}, "notes": ["If p, d or f levels of Hg, Te and I form a band edge, spin–orbit coupling mixes them, which can brighten a weak or forbidden transition, though not one that parity forbids, and can shrink the spread between polarisations.", "The onsets share the error of HSE06's gap. In our tests on 150 semiconductors to which it gave 1 to 4 eV, HSE06 missed the measured gap by 0.3 eV on average, and was up to about 1 eV too narrow in ionic ones.", "The remaining notes are on the crystal's structure and ground state.", "The gap in r²SCAN+rVV10 is typically 20 to 30% too narrow, by our tests.", "With spin–orbit coupling a gap in r²SCAN+rVV10 is usually too narrow, so it needn't be nearer the real one than the gap without."], "caution": "Some of these results are doubtful; see the notes after them.", "values": {"refractive_index_at_long_wavelengths": 2.72, "electronic_permittivity": 7.39, "refractive_index_at_589_nm": 3.06, "refractive_index_at_589_nm_by_polarisation": {"at 4° from c": 2.97, "along b": 3.06, "nearly perpendicular to the bc plane": 3.14}, "birefringence_at_long_wavelengths": 0.079, "birefringence_at_589_nm": 0.167, "abbe_number": null, "onset_of_direct_absorption_at_1_per_μm_eV": 2.47, "onset_above_band_gap_eV": 0.41, "onset_of_direct_absorption_at_10_per_μm_eV": 2.87, "direct_absorption_at_589_nm_per_μm": 0, "efficiency_of_an_ideal_solar_cell_0.5_μm_thick_by_direct_absorption_percent": 11.6}, "structure": {"cell": {"a": 18.485, "b": 9.467, "c": 10.607, "beta": 90.1}, "sites": [["Hg", "4e", 0.25, 0.25, 0], ["Hg", "4g", 0, 0.2265, 0], ["Hg", "4i", 0.227, 0, 0.2905], ["Hg", "4i", 0.4783, 0, 0.7239], ["Hg", "8j", 0.1247, 0.2097, 0.7082], ["Te", "8j", 0.0203, 0.2156, 0.2524], ["Te", "8j", 0.2305, 0.2813, 0.2513], ["I", "4i", 0.3768, 0, 0.4721], ["I", "4i", 0.3803, 0, 0.0323], ["Br", "4i", 0.1246, 0, 0.5056], ["Br", "4i", 0.1308, 0, 0.9786]], "relaxed_in": "r²SCAN+rVV10", "starting_structure": "a calculated one from the Materials Project"}, "ground_state": {"method": "r²SCAN+rVV10", "program": "dft", "energy_above_hull_meV_per_atom": 3, "magnetic_order": "none"}, "notes_on_the_results": {"notes": ["Every transition is moved up by 0.59 eV, which makes the least direct gap 2.14 eV, as in HSE06. The band gap in HSE06 is 2.05 eV, and without phonons nothing is absorbed between the two.", "The transition across r²SCAN+rVV10's least direct gap, at Γ, is forbidden or nearly so: its Kane energy 2|p|²/m is under 0.01 eV. The first transition at that point whose mean Kane energy is 1 eV or more lies 0.35 eV higher.", "Direct absorption that is under 1 per μm, but can still matter in a thick piece, begins at the least direct gap of 2.14 eV.", "Some polarisation reaches 1 per μm at 2.42 eV, and at 2.59 eV all of them do, a spread of 0.16 eV. The first polarisation lies nearly perpendicular to the bc plane and the last at 7° from c, 87° apart.", "Up to 9 eV, the mean ε₂, smoothed by 0.1 eV, has a peak of 13 at 4.2 eV.", "The mean index rises by 0.4180 from 656 to 486 nm, for an Abbe number of 4.9, which doesn't count, since the crystal absorbs at or near those wavelengths.", "Sunlight (AM1.5G) offers 13.4 mA/cm² above the band gap of 2.05 eV, of which a film 500 nm thick on a mirror, with no reflection at its front, absorbs 7.3 by direct transitions. With only the radiative loss of a perfect absorber with that gap, a film's efficiency would be 11.6%.", "Spin–orbit coupling, which is left out, narrows the least direct gap by 0.11 eV, and may move the onsets by as much. The absorption at 589 nm could then be much stronger.", "The remaining notes are on the crystal's structure and ground state.", "The crystal's relaxation began in space group C2 with 28 atoms in the primitive cell, and ended within 0.03 Å of the higher symmetry of space group C2/m.", "The ground state's band edges weren't searched for again with spin–orbit coupling, so its gap with that may be too wide."]}, "run_times": {"this_property": ["HSE06 single point with band energies (28 atoms, 9 k-points, bands at 5 k-points): 59 s on 32 vCPUs (AMD EPYC).", "r²SCAN+rVV10 single point with independent-particle optics (28 atoms, 18 k-points, 391 bands, k·p interpolation between the k-points): 2.0 min on 16 vCPUs (AMD EPYC).", "r²SCAN+rVV10 single point with independent-particle optics (28 atoms, 18 k-points, 1 k-point for the optics, 55 empty bands): 2.2 min on 16 vCPUs (Intel Xeon).", "Together these used 98 vCPU-minutes."]}}